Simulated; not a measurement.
{"series": "Exchange of NMe2 in SiMe2(NMe2)2 with a co-reactant, in the gas", "what_changes": "the co-reactant", "about": "These values are gathered from the members' own records, and the series may have further members that aren't given here. A pair of members is compared in the methods that have both. The methods disagree on it if two put it in opposite orders, each by more than any stated margin, and it's otherwise too close to tell if one is within that margin. Signs are counted likewise. A percentage is null where the mean size is within the margin. Agreement between methods doesn't show that they're right.", "quantities": [{"quantity": "the reaction's enthalpy at 298 K, in kJ/mol", "methods_and_checks": ["Single points, in Gaussian bases, on PBE0-D3(BJ) structures, with shared vibrational and spin–orbit terms. CCSD(T) is in a triple-zeta basis, with MP2's correction to quadruple zeta. A member may never have been made. The check that follows covers only the members that are marked as within it. On 30 measured exchange enthalpies (nearly all the mean, per ligand, of replacing all of a centre's halides, methyls or hydrides with HF or water), ωB97M-V is off by a mean of 5 kJ/mol (11%), and passes the marks that were set beforehand."], "members": [{"member": "HF, which leaves F on the centre and gives H–NMe2", "ωB97M-V": -93.0, "PBE0-D3(BJ)": -87.6, "r²SCAN-D4": -97.4, "ωB97M(2)": -92.3, "CCSD(T)": -91.3}, {"member": "NH3, which leaves NH2 on the centre and gives H–NMe2", "ωB97M-V": 4.2, "PBE0-D3(BJ)": 4.3, "r²SCAN-D4": 3.0, "ωB97M(2)": 4.1, "CCSD(T)": 4.6}, {"member": "H2O, which leaves OH on the centre and gives H–NMe2", "ωB97M-V": -42.3, "PBE0-D3(BJ)": -39.4, "r²SCAN-D4": -46.3, "ωB97M(2)": -42.6, "CCSD(T)": -42.0}], "agreement": {"margin": 4.0, "all methods": {"on_each_member's_sign": {"agree": 2, "disagree": 0, "too_close_to_tell": 1}, "on_each_pair's_order": {"agree": 3, "disagree": 0}}, "PBE0-D3(BJ) against ωB97M-V": {"on_each_member's_sign": {"agree": 3, "disagree": 0}, "on_each_pair's_order": {"agree": 3, "disagree": 0}, "mean_difference": 2.8, "mean_absolute_difference_as_percent_of_the_mean_size": 6.0, "mean_absolute_difference_in_changes_between_members_as_percent_of_their_mean_size": 5.5}, "r²SCAN-D4 against ωB97M-V": {"on_each_member's_sign": {"agree": 2, "disagree": 0, "too_close_to_tell": 1}, "on_each_pair's_order": {"agree": 3, "disagree": 0}, "mean_difference": -3.2, "mean_absolute_difference_as_percent_of_the_mean_size": 6.9, "mean_absolute_difference_in_changes_between_members_as_percent_of_their_mean_size": 3.3}, "ωB97M(2) against ωB97M-V": {"on_each_member's_sign": {"agree": 3, "disagree": 0}, "on_each_pair's_order": {"agree": 3, "disagree": 0}, "mean_difference": 0.1, "mean_absolute_difference_as_percent_of_the_mean_size": 0.8, "mean_absolute_difference_in_changes_between_members_as_percent_of_their_mean_size": 1.0}, "CCSD(T) against ωB97M-V": {"on_each_member's_sign": {"agree": 3, "disagree": 0}, "on_each_pair's_order": {"agree": 3, "disagree": 0}, "mean_difference": 0.8, "mean_absolute_difference_as_percent_of_the_mean_size": 1.7, "mean_absolute_difference_in_changes_between_members_as_percent_of_their_mean_size": 1.4}}}, {"quantity": "the saddle point's enthalpy over the separate reactants at 298 K, in kJ/mol", "methods_and_checks": ["Single points, in Gaussian bases, on PBE0-D3(BJ) structures, with shared vibrational and spin–orbit terms. CCSD(T) is in a triple-zeta basis, with MP2's correction to quadruple zeta. A member may never have been made. The check that follows covers only the members that are marked as within it. A check on 9 measured activation energies (of β-hydride elimination from alkyls of B, Al and Ga, and of the decay of SiH4, Si2H6 and GeH4) missed its marks, as only 5 gave a saddle in PBE0. With ωB97M-V added for such saddles, 9 of the same cases give one, and ωB97M-V is off by a mean of 10 kJ/mol (6.3%), and most on Si2H6, whose saddle lies under its products. Its changes between like molecules are 83% off, and too few are clear for a verdict. Any complex of the two reactants isn't calculated here. Where a Lewis acid meets a base such as NH3 or H2O, the barrier from their complex can be higher by 100 kJ/mol or more."], "members": [{"member": "HF, which leaves F on the centre and gives H–NMe2", "ωB97M-V": 7.6, "PBE0-D3(BJ)": 10.5, "r²SCAN-D4": 0.7, "ωB97M(2)": 9.6, "CCSD(T)": 14.9}, {"member": "NH3, which leaves NH2 on the centre and gives H–NMe2", "ωB97M-V": 136.1, "PBE0-D3(BJ)": 126.1, "r²SCAN-D4": 123.3, "ωB97M(2)": 137.2, "CCSD(T)": 135.2}, {"member": "H2O, which leaves OH on the centre and gives H–NMe2", "ωB97M-V": 82.5, "PBE0-D3(BJ)": 80.4, "r²SCAN-D4": 74.8, "ωB97M(2)": 84.4, "CCSD(T)": 86.0}], "agreement": {"margin": 4.0, "all methods": {"on_each_member's_sign": {"agree": 2, "disagree": 0, "too_close_to_tell": 1}, "on_each_pair's_order": {"agree": 3, "disagree": 0}}, "PBE0-D3(BJ) against ωB97M-V": {"on_each_member's_sign": {"agree": 3, "disagree": 0}, "on_each_pair's_order": {"agree": 3, "disagree": 0}, "mean_difference": -3.07, "mean_absolute_difference_as_percent_of_the_mean_size": 6.6, "mean_absolute_difference_in_changes_between_members_as_percent_of_their_mean_size": 10.0}, "r²SCAN-D4 against ωB97M-V": {"on_each_member's_sign": {"agree": 2, "disagree": 0, "too_close_to_tell": 1}, "on_each_pair's_order": {"agree": 3, "disagree": 0}, "mean_difference": -9.13, "mean_absolute_difference_as_percent_of_the_mean_size": 12.1, "mean_absolute_difference_in_changes_between_members_as_percent_of_their_mean_size": 4.6}, "ωB97M(2) against ωB97M-V": {"on_each_member's_sign": {"agree": 3, "disagree": 0}, "on_each_pair's_order": {"agree": 3, "disagree": 0}, "mean_difference": 1.67, "mean_absolute_difference_as_percent_of_the_mean_size": 2.2, "mean_absolute_difference_in_changes_between_members_as_percent_of_their_mean_size": 0.7}, "CCSD(T) against ωB97M-V": {"on_each_member's_sign": {"agree": 3, "disagree": 0}, "on_each_pair's_order": {"agree": 3, "disagree": 0}, "mean_difference": 3.3, "mean_absolute_difference_as_percent_of_the_mean_size": 5.2, "mean_absolute_difference_in_changes_between_members_as_percent_of_their_mean_size": 6.4}}}]}